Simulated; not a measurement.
{"formula": "Gd3Te2Se2", "space_group": "C2/m", "property": "band gap", "method": {"name": "HSE06, without phonons or spin–orbit coupling", "program": "dft", "known_error": "In our tests HSE06 left no gap in two magnets that are measured to have one of about 1 eV or more."}, "notes": ["The calculation keeps the crystal's symmetry, so it could miss a gap that needs orbitals or charges to order, or atoms to pair."], "caution": "The crystal's structure or ground state is in some doubt; see the notes after the results.", "values": {"band_gap_eV": 0.0}, "structure": {"cell": {"a": 14.331, "b": 4.295, "c": 7.25, "beta": 104.26}, "sites": [["Gd", "2a", 0, 0, 0], ["Gd", "4i", 0.252, 0, 0.7383], ["Te", "4i", 0.3846, 0, 0.1567], ["Se", "4i", 0.136, 0, 0.3596]], "relaxed_in": "r²SCAN+rVV10", "starting_structure": "a guess, made by putting other elements into another crystal's structure, and relaxing or resizing it with learned potentials"}, "ground_state": {"method": "r²SCAN+rVV10", "program": "dft", "energy_above_hull_meV_per_atom": 4, "band_gap_eV": 0.0, "band_gap_with_spin_orbit_eV": 0.0, "magnetic_order": "antiferromagnetic"}, "notes_on_the_results": {"notes": ["The remaining notes are on the crystal's structure and ground state.", "r²SCAN+rVV10 can choose the wrong magnetic order in a metal."]}, "run_times": {"this_property": ["HSE06 single point with band energies, 2 runs (14 atoms, 48 k-points, bands at 12 k-points, spin-polarised): 1.9 to 2.0 min each on 32 vCPUs (Intel Xeon).", "PBEsol+U single point, 2 runs (14 atoms, 12 k-points, spin-polarised): 16 to 27 s each on 4 vCPUs (Intel Xeon).", "PBEsol+U search for the lowest filling of the orbitals (14 atoms, 12 k-points, spin-polarised, light settings): 3.6 min on 4 vCPUs (Intel Xeon).", "Together these used 2.4 vCPU-hours."]}}